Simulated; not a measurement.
{"formula": "Ca2InAlS5", "space_group": "Cmc2_1", "property": "Seebeck coefficient against doping and temperature", "of": {"carriers": "electrons"}, "method": {"name": "Boltzmann equation at a constant relaxation time, on r²SCAN's bands with spin–orbit coupling", "program": "The DFT code and BoltzTraP2 26.3.1", "known_error": "In our only tests with gaps over 1 eV in r²SCAN, on three oxides and TiCoSb, whose gaps reach 2.2 eV, it fell short of all 14 measured coefficients, typically by a third. Our checks add no k-points between the lines that a note describes, so a value can occasionally be off by several times what they show, above all where many bands cross near an edge, as in a supercell."}, "notes": ["Each mass is that of one parabolic band with as many electrons and the same conductivity or Seebeck coefficient.", "The values without an axis are for grains of all orientations side by side.", "While one sign of carrier conducts, the coefficient depends on how the relaxation time changes with energy, and not on its length. The second set of values has scattering in proportion to the density of states, which in doped crystals missed measurements by more, nearly always falling short, and sometimes had the wrong sign.", "The highest power factor is sought among the dopings of 10¹⁷ to 10²¹ per cm³ that give the coefficient the carriers' own sign, and leave the Fermi level within 0.5 eV of the gap.", "Doping only moves the Fermi level in the static crystal's bands, which is crude at 10²¹ per cm³. Phonon drag and polarons are left out, and whether the crystal can be so doped or so heated isn't calculated.", "The remaining notes are on the crystal's structure and ground state.", "The gap in r²SCAN is typically 20 to 30% too narrow, by our tests."], "structure": {"cell": {"a": 3.785, "b": 17.015, "c": 12.076}, "sites": [["Ca", "4a", 0, 0.106, 0], ["Ca", "4a", 0, 0.1275, 0.3491], ["In", "4a", 0, 0.2147, 0.634], ["Al", "4a", 0, 0.4409, 0.2347], ["S", "4a", 0, 0.045, 0.6301], ["S", "4a", 0, 0.2824, 0.987], ["S", "4a", 0, 0.3127, 0.284], ["S", "4a", 0, 0.3609, 0.6675], ["S", "4a", 0, 0.4981, 0.8955]], "relaxed_in": "r²SCAN", "starting_structure": "a calculated one from the Alexandria database"}, "values": {"net_doping_per_cm3": [1e+18, 1e+19, 1e+20, 1e+21], "seebeck_coefficient_microvolt_per_K": {"300 K": [-565, -368, -180, -41], "600 K": [-644, -446, -250, -86], "900 K": [-691, -493, -297, -120]}, "seebeck_coefficient_with_scattering_by_density_of_states_microvolt_per_K": {"300 K": [-511, -317, -148, -14], "600 K": [-604, -406, -214, -41], "900 K": [-648, -449, -253, -73]}, "seebeck_coefficient_by_axis_microvolt_per_K": {"a": {"300 K": [-557, -360, -178, -58], "600 K": [-657, -459, -266, -118], "900 K": [-721, -523, -328, -156]}, "b": {"300 K": [-575, -378, -185, -30], "600 K": [-641, -442, -245, -65], "900 K": [-677, -479, -281, -93]}, "c": {"300 K": [-564, -367, -177, -33], "600 K": [-635, -437, -240, -62], "900 K": [-672, -474, -276, -87]}}, "conductivity_over_relaxation_time_1e18_per_ohm_m_s": {"300 K": [0.033, 0.33, 3.2, 27], "600 K": [0.03, 0.3, 3.0, 26], "900 K": [0.028, 0.28, 2.7, 24]}, "conductivity_over_relaxation_time_by_axis_1e18_per_ohm_m_s": {"a": {"300 K": [0.032, 0.32, 3.0, 29], "600 K": [0.03, 0.3, 3.0, 31], "900 K": [0.031, 0.31, 3.1, 32]}, "b": {"300 K": [0.025, 0.25, 2.6, 20], "600 K": [0.024, 0.24, 2.4, 19], "900 K": [0.021, 0.21, 2.1, 16]}, "c": {"300 K": [0.041, 0.41, 4.0, 30], "600 K": [0.037, 0.36, 3.6, 27], "900 K": [0.032, 0.31, 3.1, 23]}}, "fermi_level_above_the_conduction_band_bottom_eV": {"300 K": [-0.1, -0.04, 0.03, 0.21], "600 K": [-0.26, -0.14, -0.01, 0.2], "900 K": [-0.44, -0.26, -0.08, 0.18]}, "conductivity_mass_in_electron_masses": {"300 K": [0.86, 0.86, 0.88, 1.1], "600 K": [0.93, 0.93, 0.94, 1.1], "900 K": [1.0, 1.0, 1.0, 1.2]}, "seebeck_mass_in_electron_masses": {"300 K": [1.7, 1.7, 1.7, 1.4], "600 K": [1.6, 1.6, 1.6, 1.5], "900 K": [1.5, 1.5, 1.5, 1.5]}, "highest_power_factor_over_relaxation_time_1e10_W_per_m_K2_s": {"300 K": 10, "600 K": 23, "900 K": 36}, "doping_at_that_power_factor_per_cm3": {"300 K": 1e+20, "600 K": 3e+20, "900 K": 6e+20}, "seebeck_coefficient_at_that_power_factor_microvolt_per_K": {"300 K": -153, "600 K": -161, "900 K": -159}, "gap_of_these_bands_eV": 2.5}, "ground_state": {"method": "r²SCAN", "program": "dft", "energy_above_hull_meV_per_atom": 37, "magnetic_order": "none"}, "notes_on_the_results": {"notes": ["The bands have a gap of 2.50 eV, against a gap of 2.51 eV without spin–orbit coupling.", "The sums count the calculated bands' states within 1.2 eV of the band edges, with BoltzTraP2's limit on the Fermi function's argument (fd._FD_XMAX) set to 60. For the second set, our script finds the mean squared velocity at each energy in bins of 0.005 meV, on up to eight randomly shifted k-meshes.", "BoltzTraP2 interpolated the bands from 427 k-points that symmetry leaves distinct, and misses further points near the edges by about 2 meV. The crystal's lattice planes lie up to 12.1 Å apart, so each k-point near a band edge was put on a line of 12 across the zone, at right angles to those planes. As a check, the sums were repeated with lines of half as many, and with a Fourier series that is smoother from one line to the next, each time with other random shifts. That changes the given tables of Seebeck coefficients and conductivities by 4% or less, with a coefficient's size taken as at least 86 μV/K and at most 500."]}, "run_times": {"this_property": ["r²SCAN+SOC single point with band energies, 3 runs (18 atoms, 24 k-points): from 63 s (bands at 28 k-points) to 3.4 min (bands at 159 k-points) on 16 vCPUs (Intel Xeon), summing to 5.8 min.", "r²SCAN+SOC single point with band energies (18 atoms, 24 k-points, bands at 249 k-points): 5.5 min on 16 vCPUs (Intel Xeon).", "BoltzTraP2, band interpolation and Boltzmann transport, 3 runs (18 atoms, 36 bands): from 24 s to 33 s (both of those: 427 irreducible k-points) on 4 vCPUs (AMD EPYC), summing to 84 s.", "Together these used 3.1 vCPU-hours."]}}